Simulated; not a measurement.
{"formula": "MgHf2Ti3N6", "space_group": "C2/m", "property": "relaxed structure and formation energy", "method": {"name": "r²SCAN", "program": "dft", "known_error": "On compounds other than oxides and halides in our tests, it missed measured formation enthalpies by 0.06 eV per atom and volumes by 1.6% on average. Its competing phases and elements may have used any of our builds. Put on one zero, their energies agreed within 0.13 meV per atom in nine of ten, but about one magnetic run in fifty ended in another state."}, "notes": ["A learned potential took the relaxation's first steps, and DFT finished it. No distortion of lower symmetry was looked for, except any that an order of spins or orbitals brings, so the crystal may be unstable against one.", "The values with spin–orbit coupling rest on a further run, with no atom moved. All the others leave it out.", "The hull is built from a list of measured and predicted phases of these elements, in the same method. Most of those were relaxed by a learned potential and then loosely by DFT, which in a few left the potential's cell as it was.", "In our tests the cohesive energies of 22 transition metals missed by 0.4 eV per atom on average, and a compound carries its elements' errors in proportion.", "The states at the Fermi level are averaged over about 0.1 eV.", "A label such as Ti1 counts that element's sites, in the structure's order.", "The formation energy is relative to hcp Mg, hcp Hf, ω-Ti (lower in r²SCAN than its usual form) and N₂ molecules.", "Our list of phases has no other structure of this formula, so none was compared."], "structure": {"cell": {"a": 13.444, "b": 3.08, "c": 6.158, "beta": 103.48}, "sites": [["Mg", "2a", 0, 0, 0], ["Hf", "4i", 0.3377, 0, 0.6726], ["Ti", "2c", 0, 0, 0.5], ["Ti", "4i", 0.3405, 0, 0.1743], ["N", "4i", 0.1657, 0, 0.588], ["N", "4i", 0.1678, 0, 0.0755], ["N", "4i", 0.4977, 0, 0.2522]], "relaxed_in": "r²SCAN", "before_relaxation": {"source": "a calculated one from the Alexandria database", "space_group": "C2/m", "cell": {"a": 13.508, "b": 3.091, "c": 6.182, "beta": 103.47}, "sites": [["Mg", "2a", 0, 0, 0], ["Hf", "4i", 0.3374, 0, 0.6725], ["Ti", "2c", 0, 0, 0.5], ["Ti", "4i", 0.3404, 0, 0.1747], ["N", "4i", 0.1655, 0, 0.5874], ["N", "4i", 0.1677, 0, 0.0755], ["N", "4i", 0.498, 0, 0.2524]]}}, "values": {"formation_energy_eV_per_atom": -1.818, "energy_above_hull_meV_per_atom": 41, "cohesive_energy_eV_per_atom": 6.59, "band_gap_eV": 0.0, "states_at_fermi_level_per_eV_per_atom": 0.27, "unenhanced_sommerfeld_coefficient_mJ_per_K2_per_mol_of_atoms": 0.64, "density_g_per_cm3": 8.16, "volume_Å3_per_atom": 10.33, "magnetic_order": "none", "formation_energy_with_spin_orbit_eV_per_atom": -1.817, "band_gap_with_spin_orbit_eV": 0.0, "states_at_fermi_level_with_spin_orbit_per_eV_per_atom": 0.27, "dimensions_of_bonding": 3, "is_polar": false, "nearest_neighbours_Å": {"Ti–N": 2.06, "Hf–N": 2.15, "Mg–N": 2.19}, "neighbours": {"Mg": "6 N (4 at 2.19 and 2 at 2.20 Å) [MgN₆ octahedron]", "Hf": "6 N at 2.15 to 2.25 Å, 2 Mg at 3.02 Å, 6 Ti (2 at 3.06, 2 at 3.08 and 2 at 3.17 Å) and 4 Hf (2 at 3.08 and 2 at 3.18 Å) [HfN₆ octahedron]", "Ti1 and Ti2": "6 N at 2.06 to 2.26 Å, 6 Ti at 3.00 to 3.23 Å, 4 Hf at 3.06 to 3.17 Å and 2 Mg at 3.03 to 3.08 Å [TiN₆ octahedron, angles 86 to 93°]", "N1": "3 Ti (2 at 2.14 and 1 at 2.17 Å) and 3 Hf (2 at 2.22 and 1 at 2.25 Å)", "N2": "3 Ti (2 at 2.16 and 1 at 2.26 Å), 1 Mg at 2.20 Å and 2 Hf at 2.20 Å", "N3": "3 Ti (1 at 2.06 and 2 at 2.16 Å), 1 Hf at 2.15 Å and 2 Mg at 2.19 Å"}, "shortest_distances_of_other_pairs_Å": {"Mg–Mg": 3.08}, "lowest_mixture_of_other_formulas": [{"formula": "TiN", "space_group": "Fm-3m", "share_of_atoms": 0.5, "formation_energy_eV_per_atom": -1.943, "structure_is_from": "the Materials Project"}, {"formula": "MgHf3N4", "space_group": "Pm-3m", "share_of_atoms": 0.333, "formation_energy_eV_per_atom": -1.826, "structure_is_from": "Alexandria"}, {"formula": "MgHfN2", "space_group": "I4_1/amd", "share_of_atoms": 0.167, "formation_energy_eV_per_atom": -1.68, "structure_is_by_analogy": true}], "energy_above_that_mixture_meV_per_atom": 41}, "notes_on_the_results": {"notes": ["Through its 6 N, Mg shares edges with 2 Mg, 4 Hf and 6 Ti, and corners with 6 Ti. Through its 6 N, Hf shares edges with 2 Mg, 4 Hf and 6 Ti, and corners with 6 Ti. Through its 6 N, Ti1 shares edges with 2 Mg, 4 Hf and 6 Ti, and corners with 4 Mg and 2 Hf. Through its 6 N, Ti2 shares edges with 2 Mg, 4 Hf and 6 Ti, and corners with 1 Mg and 5 Hf.", "No lower state came from starting with parallel or opposed spins."]}, "run_times": {"relaxation_and_ground_state": ["The learned potential PET-MAD, first guess at the structure, which DFT may not use (12 atoms): 10 s on 4 vCPUs (AMD EPYC).", "r²SCAN single point, 4 runs (12 atoms): from 7 s (288 k-points, light settings) to 15 s (80 k-points, spin-polarised) on 4 vCPUs (AMD EPYC), summing to 43 s.", "r²SCAN single point, 10 runs: from 9 s (12 atoms, 288 k-points, spin-polarised, light settings) to 23 s (24 atoms, 144 k-points, spin-polarised, light settings) on 16 vCPUs, summing to 2.4 min.", "r²SCAN relaxation, 2 runs (12 atoms): 20 s (756 k-points, 4 steps) and 22 s (288 k-points, 8 steps) on 16 vCPUs (AMD EPYC).", "r²SCAN single point with band energies (12 atoms, 405 k-points, bands at 463 k-points): 13 s on 16 vCPUs (AMD EPYC).", "r²SCAN single point with density of states (12 atoms, 200 k-points, 1,600-point k-mesh for the density of states): 12 s on 16 vCPUs (AMD EPYC).", "r²SCAN+SOC single point with density of states (12 atoms, 200 k-points, 1,600-point k-mesh for the density of states): 39 s on 16 vCPUs (AMD EPYC).", "Together these used 70 vCPU-minutes."]}}